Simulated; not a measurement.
{"layers_of": "N(CH3)2", "formula": "C2H6N", "series": "Only the coverage changes.", "face": "Mo(110)", "about": "Part of a network of reactions for the thermal atomic layer deposition of Mo on itself. The slab was cut from the crystal at rev-vdW-DF2's lattice (a = 3.149 Å), and is 6.7 Å thick, with its lowest 50% of atoms held. In rev-vdW-DF2's tests of this slab with Cl, CO and an adatom, a finer k-mesh than the energies' moved an energy of adsorption by up to 0.03 eV (1.5%), a wider cell (where the site was the same) by 0.02 eV (0.8%), and more held layers by 0.02 eV (0.9%), where the percentages are of those energies' mean size. ", "method": "Plane-wave PAW DFT in our DFT code. rev-vdW-DF2 made the structures and vibrations, from starts that learned potentials proposed, and r²SCAN+rVV10, optB88-vdW and RPBE are single points on those structures. optB88-vdW is close kin to rev-vdW-DF2, so their agreement shows little. RPBE has no dispersion, so it binds large fragments too weakly, to the slab and to each other. A star marks what is adsorbed. Energies are electronic, with no zero-point energy unless they say so. PET-MAD ran with D3 dispersion. The slab is Mo64, with its lowest 32 atoms held, in a cell of 1.12 nm² by 25 Å, with a dipole correction. Its k-mesh is 2×2 shifted for structures and 3×3 for energies, which are extrapolated from a Gaussian smearing of 0.2 eV. Each energy had a search for lower electronic states. rev-vdW-DF2's also tested for a magnet, and the other methods have spin only where it found one. Each layer is the lowest that was found with every copy whole and touching the slab, and with no atom of the slab over about 1.8 Å from its site. It has to repeat with the cell, so an order that doesn't fit is missed. Copies may not come within bonding distance, of about 1.25 single bonds, except by metal, Si or B atoms, or as bare P. Nothing here tests a layer against breaking up, or against a compound of the film.", "known_errors": ["Against 9 binding energies of H, O and small molecules on Ru, Rh and Ir, derived from measurements, the mean absolute error was 0.33 eV (29% of the mean size) in rev-vdW-DF2, 0.49 (43%) in r²SCAN+rVV10, 0.33 (29%) in optB88-vdW and 0.29 (25%) in RPBE. In rev-vdW-DF2, all of them were too strong. RPBE's error is mostly that of NH₃ and two alkanes, which it binds too weakly or not at all. In rev-vdW-DF2, 7 differences between them of over 0.2 eV (0.61 on average) were 25% off, and 100% had the right sign. So rev-vdW-DF2 missed our pass mark (0.2 eV and 25%, with differences under 50% off and 85% right in sign). Trends between faces are barely tested. No measured case had a halogen, a precursor or a large ligand, or was on Mo or a compound.", "Against the 7 densest layers seen in vacuum on Ru and Rh, the mean absolute error was 0.10 of a layer (17% of the mean size) in rev-vdW-DF2, 0.14 (23%) in r²SCAN+rVV10, 0.10 (17%) in optB88-vdW and 0.08 (14%) in RPBE. Ours end where one more molecule binds by under 30 kT, partly at assumed temperatures, and Cl's and Br's were 56% and 31% too dense in rev-vdW-DF2, though slow sticking may limit the measured ones. Against 2 measured falls of binding with coverage on Ru, the mean absolute error was 0.18 eV (41% of the mean size) in rev-vdW-DF2, 0.15 (34%) in r²SCAN+rVV10, 0.18 (40%) in optB88-vdW and 0.07 (16%) in RPBE. So rev-vdW-DF2 met our pass mark (20% in the layers, and 0.2 eV and 50% in the falls). No measured case was of a large ligand, or on Mo or a compound.", "For 42 random fragments and faces, a search twice as long from another seed differed by 0.010 eV a copy on average over 216 counts (4% of their mean change with coverage), and 0.24 at worst, where no atom of the slab had moved by over 0.8 Å. Where one had, it was 0.037 eV a copy on average over 69 counts (11% of their mean change with coverage), and 0.23 at worst.", "In 54 random cases with no spin in the narrower cells, VASP's r²SCAN+rVV10 gave the changes in a copy's mean energy with coverage within 0.011 eV of this program's on average (2.4% of their mean size), and 0.05 eV at worst."], "search": "At each count the learned potential PET-MAD began 64 to 96 relaxations, of ordered and random arrangements and of changes to the lowest. Another learned potential also ranked the lowest, with short anneals. DFT relaxed up to 4 of each count, and a lower one may exist.", "reaction": "2 CH4(g) + NH3(g) → N(CH3)2* + 2.5 H2(g)", "how_to_read": "A further copy's energy is the mean for those added since the row before. Structures have z from the clean slab's highest atom, and leave out H. Distances between copies leave out H.", "clean_face_in_rev-vdW-DF2": {"sides_Å": [[10.91, 0.0], [-3.64, 10.28]], "repeats_of_its_smallest_cell": 16, "work_function_eV": 4.84, "highest_atoms_Å": "Mo 0.00 0.00 -2.14; Mo -0.91 2.57 -2.14; Mo -1.82 5.14 -2.14; Mo -2.73 7.71 -2.14; Mo 2.73 0.00 -2.14; Mo 1.82 2.57 -2.14; Mo 0.91 5.14 -2.14; Mo 0.00 7.71 -2.14; Mo 5.45 0.00 -2.14; Mo 4.54 2.57 -2.14; Mo 3.64 5.14 -2.14; Mo 2.73 7.71 -2.14; Mo 8.18 0.00 -2.14; Mo 7.27 2.57 -2.14; Mo 6.36 5.14 -2.14; Mo 5.45 7.71 -2.14; Mo 0.91 1.28 0.00; Mo 0.00 3.86 0.00; Mo -0.91 6.43 0.00; Mo -1.82 9.00 0.00; Mo 3.64 1.29 0.00; Mo 2.73 3.86 0.00; Mo 1.82 6.43 0.00; Mo 0.91 9.00 0.00; Mo 6.36 1.29 0.00; Mo 5.45 3.86 0.00; Mo 4.54 6.43 0.00; Mo 3.64 9.00 0.00; Mo 9.09 1.29 0.00; Mo 8.18 3.86 0.00; Mo 7.27 6.43 0.00; Mo 6.36 9.00 0.00"}, "layers": [{"copies": 1, "per_nm²": 0.9, "each_further_copy_eV": {"rev-vdW-DF2": 0.54, "r²SCAN+rVV10": 0.66, "optB88-vdW": 0.49, "RPBE": 1.81, "range": "1.32 eV, 151% of their mean size (0.17 eV without RPBE)", "signs": "agree"}, "in_rev-vdW-DF2": {"copies_by_their_bonds": {"N to 2 Mo": 1}, "bonds_to_the_slab_Å": {"N–Mo": "2.20"}, "mean_bader_charge_e": -0.52, "work_function_eV": 4.25, "largest_move_of_a_slab_atom_Å": 0.11, "structure_Å": "C 5.87 5.25 2.72; N 5.91 6.42 1.83; C 5.95 7.60 2.72"}}, {"copies": 2, "per_nm²": 1.8, "each_further_copy_eV": {"rev-vdW-DF2": 0.55, "r²SCAN+rVV10": 0.68, "optB88-vdW": 0.49, "RPBE": 1.84, "range": "1.35 eV, 152% of their mean size (0.19 eV without RPBE)", "signs": "agree"}, "mean_of_all_copies_eV": {"rev-vdW-DF2": 0.54, "r²SCAN+rVV10": 0.67, "optB88-vdW": 0.49, "RPBE": 1.83}, "in_rev-vdW-DF2": {"copies_by_their_bonds": {"N to 2 Mo": 2}, "bonds_to_the_slab_Å": {"N–Mo": "2.21"}, "to_the_nearest_other_copy_Å": "4.49", "mean_bader_charge_e": -0.54, "work_function_eV": 3.81, "largest_move_of_a_slab_atom_Å": 0.12, "structure_Å": "C 6.88 5.03 2.73; N 6.82 3.86 1.84; C 6.75 2.68 2.73; C -0.40 10.17 2.73; N -0.45 9.00 1.84; C -0.52 7.83 2.73"}}, {"copies": 3, "per_nm²": 2.7, "each_further_copy_eV": {"rev-vdW-DF2": 0.62, "r²SCAN+rVV10": 0.75, "optB88-vdW": 0.53, "RPBE": 2.01, "range": "1.48 eV, 151% of their mean size (0.22 eV without RPBE)", "signs": "agree"}, "mean_of_all_copies_eV": {"rev-vdW-DF2": 0.57, "r²SCAN+rVV10": 0.7, "optB88-vdW": 0.5, "RPBE": 1.89}, "in_rev-vdW-DF2": {"copies_by_their_bonds": {"N to 2 Mo": 3}, "bonds_to_the_slab_Å": {"N–Mo": "2.21 to 2.22"}, "to_the_nearest_other_copy_Å": "3.68 to 3.71", "mean_bader_charge_e": -0.56, "work_function_eV": 3.48, "largest_move_of_a_slab_atom_Å": 0.15, "structure_Å": "C 2.19 7.86 2.75; N 2.28 9.01 1.85; C 2.37 10.19 2.72; C 3.92 4.57 2.73; N 4.98 5.10 1.86; C 6.05 5.54 2.76; C 9.70 5.03 2.74; N 9.56 3.86 1.85; C 9.51 2.69 2.75"}}, {"copies": 4, "per_nm²": 3.6, "each_further_copy_eV": {"rev-vdW-DF2": 0.57, "r²SCAN+rVV10": 0.7, "optB88-vdW": 0.47, "RPBE": 1.98, "range": "1.51 eV, 162% of their mean size (0.23 eV without RPBE)", "signs": "agree"}, "mean_of_all_copies_eV": {"rev-vdW-DF2": 0.57, "r²SCAN+rVV10": 0.7, "optB88-vdW": 0.5, "RPBE": 1.91}, "in_rev-vdW-DF2": {"copies_by_their_bonds": {"N to 2 Mo": 4}, "bonds_to_the_slab_Å": {"N–Mo": "2.21 to 2.22"}, "to_the_nearest_other_copy_Å": "3.71", "mean_bader_charge_e": -0.57, "work_function_eV": 3.21, "largest_move_of_a_slab_atom_Å": 0.14, "structure_Å": "C 2.22 7.87 2.77; N 2.30 9.02 1.86; C 2.45 10.20 2.74; C -1.18 5.06 2.74; N -1.34 3.88 1.86; C -1.41 2.72 2.77; C -3.35 9.72 2.74; N -2.29 10.25 1.86; C -1.22 10.71 2.77; C 6.05 5.56 2.77; N 4.98 5.11 1.86; C 3.93 4.57 2.74"}}, {"copies": 5, "per_nm²": 4.5, "each_further_copy_eV": {"rev-vdW-DF2": 1.64, "r²SCAN+rVV10": 1.77, "optB88-vdW": 1.55, "RPBE": 3.52, "range": "1.97 eV, 93% of their mean size (0.22 eV without RPBE)", "signs": "agree"}, "mean_of_all_copies_eV": {"rev-vdW-DF2": 0.78, "r²SCAN+rVV10": 0.91, "optB88-vdW": 0.71, "RPBE": 2.23}, "in_rev-vdW-DF2": {"copies_by_their_bonds": {"N to 2 Mo": 3, "H to 1 Mo; N to 2 Mo": 2}, "bonds_to_the_slab_Å": {"H–Mo": "2.10 to 2.12", "N–Mo": "2.16 to 2.34"}, "to_the_nearest_other_copy_Å": "3.05 to 3.35", "mean_bader_charge_e": -0.57, "work_function_eV": 3.07, "largest_move_of_a_slab_atom_Å": 0.33, "structure_Å": "C 0.00 2.57 2.67; N -0.23 1.35 1.90; C -0.05 0.25 2.85; C 7.57 1.76 3.11; N 7.67 0.82 1.98; C 7.67 -0.52 2.58; C -2.40 5.28 2.76; N -2.24 6.43 1.86; C -2.08 7.59 2.74; C 0.84 12.83 2.77; N 1.03 11.63 1.94; C 0.73 10.48 2.80; C 1.42 5.45 2.92; N 2.47 5.44 1.89; C 3.68 5.89 2.60"}}, {"copies": 6, "per_nm²": 5.3, "each_further_copy_eV": {"rev-vdW-DF2": 1.58, "r²SCAN+rVV10": 1.71, "optB88-vdW": 1.44, "RPBE": 3.57, "range": "2.13 eV, 103% of their mean size (0.27 eV without RPBE)", "signs": "agree"}, "mean_of_all_copies_eV": {"rev-vdW-DF2": 0.92, "r²SCAN+rVV10": 1.04, "optB88-vdW": 0.83, "RPBE": 2.46}, "in_rev-vdW-DF2": {"copies_by_their_bonds": {"H to 1 Mo; N to 2 Mo": 4, "N to 2 Mo": 2}, "bonds_to_the_slab_Å": {"H–Mo": "2.12", "N–Mo": "2.16 to 2.32"}, "to_the_nearest_other_copy_Å": "3.07 to 3.08", "mean_bader_charge_e": -0.55, "work_function_eV": 3.0, "largest_move_of_a_slab_atom_Å": 0.34, "structure_Å": "C -1.30 9.93 2.95; N -2.37 9.88 1.93; C -3.46 9.21 2.63; C 4.15 9.93 2.95; N 3.09 9.88 1.93; C 1.99 9.21 2.63; C 4.03 5.46 2.94; N 5.09 5.53 1.93; C 6.19 6.19 2.63; C -1.43 5.46 2.94; N -0.37 5.53 1.93; C 0.73 6.19 2.63; C 4.77 2.18 2.87; N 5.88 2.56 2.00; C 6.96 2.92 2.91; C -0.69 2.18 2.87; N 0.43 2.56 2.00; C 1.51 2.92 2.91"}}, {"copies": 7, "per_nm²": 6.2, "each_further_copy_eV": {"rev-vdW-DF2": 4.32, "r²SCAN+rVV10": 4.29, "optB88-vdW": 4.42, "RPBE": 6.63, "range": "2.34 eV, 48% of their mean size (0.13 eV without RPBE)", "signs": "agree"}, "mean_of_all_copies_eV": {"rev-vdW-DF2": 1.4, "r²SCAN+rVV10": 1.51, "optB88-vdW": 1.34, "RPBE": 3.05}, "in_rev-vdW-DF2": {"copies_by_their_bonds": {"C to 1 Mo; H to 1 Mo; N to 2 Mo": 2, "H to 1 Mo; N to 2 Mo": 2, "N to 2 Mo": 2, "N to 1 Mo": 1}, "bonds_to_the_slab_Å": {"C–Mo": "2.47 to 2.60", "H–Mo": "2.01 to 2.11", "N–Mo": "2.04 to 2.34"}, "to_the_nearest_other_copy_Å": "2.94 to 3.01", "mean_bader_charge_e": -0.56, "work_function_eV": 2.88, "largest_move_of_a_slab_atom_Å": 0.31, "structure_Å": "C 5.31 3.16 2.29; N 5.20 1.74 1.97; C 5.25 0.97 3.23; C 3.54 5.86 3.14; N 4.61 6.32 2.30; C 5.66 6.71 3.20; C 0.55 5.96 3.18; N 0.68 6.77 1.96; C 0.99 8.11 2.46; C 2.26 2.86 2.70; N 2.21 1.58 2.01; C 2.24 0.63 3.14; C 8.71 7.81 2.64; N 8.53 6.60 1.87; C 8.38 5.48 2.80; C 4.25 9.49 2.39; N 5.51 9.96 1.83; C 6.46 10.03 2.93; C 10.24 2.91 2.47; N 8.95 2.68 1.84; C 8.05 2.33 2.93"}}, {"copies": 8, "per_nm²": 7.1, "mean_of_all_copies_eV": {"rev-vdW-DF2": 2.03, "r²SCAN+rVV10": 2.15, "optB88-vdW": 1.97, "RPBE": 3.75}, "in_rev-vdW-DF2": {"copies_by_their_bonds": {"H to 1 Mo; N to 2 Mo": 3, "C to 1 Mo; H to 1 Mo; N to 2 Mo": 2, "N to 1 Mo": 1, "C to 1 Mo; H to 1 Mo (×2); N to 2 Mo": 1, "N to 2 Mo": 1}, "bonds_to_the_slab_Å": {"C–Mo": "2.43 to 2.61", "H–Mo": "1.97 to 2.16", "N–Mo": "2.17 to 2.47"}, "to_the_nearest_other_copy_Å": "2.69 to 2.93", "mean_bader_charge_e": -0.55, "work_function_eV": 2.89, "largest_move_of_a_slab_atom_Å": 0.98, "structure_Å": "C -1.08 4.71 3.02; N -0.23 5.23 1.95; C 0.88 5.79 2.68; C 0.07 8.64 2.26; N -1.09 7.87 1.88; C -1.84 7.47 3.07; C 7.98 0.02 3.92; N 6.99 -0.17 2.88; C 5.75 0.03 3.59; C -1.92 10.40 3.26; N -2.56 10.12 1.95; C -3.79 9.41 2.20; C -0.92 1.85 2.64; N 0.12 2.43 1.83; C 1.24 2.84 2.68; C 3.94 4.38 2.97; N 4.05 3.52 1.79; C 4.22 2.16 2.23; C 6.99 2.94 2.92; N 6.96 3.87 1.79; C 6.79 5.19 2.33; C 3.17 7.42 3.41; N 4.31 7.48 2.49; C 5.42 7.35 3.45"}}], "denser_layers": "The search stopped once further copies bound over 3.5 eV more weakly than a lone one on PET-MAD. Beyond 6 in the cell further copies bind over 3.5 eV more weakly than a lone one in rev-vdW-DF2, so those rows are forced packings. A real layer may saturate well before that, or take up more by rebuilding the face further.", "whether_the_methods_agree_on_further_copies": {"margin_eV": 0.05, "on_each_member's_sign": {"agree": 7, "disagree": 0}, "on_each_pair's_order": {"agree": 14, "disagree": 0, "too_close_to_tell": 7}}, "doubts": ["Some of these results are doubtful; see the notes after them."], "notes_on_the_results": {"doubts": ["With 8 in the cell, atoms of the slab move by up to 1.0 Å, which the listed structures don't show. So those energies include a lifting of atoms or a rebuilding of the face, which wasn't searched for itself. They can lie several eV a cell above the lowest, so no further copy's energy is listed between such a row and the next."]}, "run_times": ["a search for a fragment's layers with the learned potential PET-MAD (136 atoms): 2,316 s on 16 vCPUs (AMD EPYC).", "anneals by molecular dynamics, and relaxations with a learned potential, and not DFT, 8 runs (73 to 136 atoms): 98 to 129 s each on one shared H100.", "relaxations with a learned potential, and not DFT, 8 runs (73 to 136 atoms): 1 to 2 s each on one shared H100.", "rev-vdW-DF2 relaxation of a slab in our DFT code, 30 runs (64 to 136 atoms): 29 to 238 s each on 16 vCPUs (AMD EPYC).", "rev-vdW-DF2 single point on a slab in our DFT code, with a search for lower electronic states, 10 runs (64 to 136 atoms): 20 to 383 s each on 16 vCPUs (AMD EPYC).", "r²SCAN+rVV10 single point on a slab in our DFT code, with a search for lower electronic states, 9 runs (64 to 136 atoms): 132 to 166 s each on 16 vCPUs (AMD EPYC).", "optB88-vdW single point on a slab in our DFT code, with a search for lower electronic states, 9 runs (64 to 136 atoms): 41 to 68 s each on 16 vCPUs (AMD EPYC).", "RPBE single point on a slab in our DFT code, with a search for lower electronic states, 9 runs (64 to 136 atoms): 39 to 63 s each on 16 vCPUs (AMD EPYC)."]}